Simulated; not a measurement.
{"formula": "Rb4Ge(P2S6)2", "space_group": "C2/c", "property": "relaxed structure and ground state", "method": {"name": "r²SCANh", "program": "dft", "in_general": "The crystal is relaxed with density functional theory in a plane-wave PAW code, using r²SCANh, a hybrid of r²SCAN with a tenth of exact exchange, with spin. DFT starts from a learned potential's guess (PET-MAD or PET-OMat) where that lies near the starting structure, and from the starting structure too where the guess goes far. A few collinear magnetic orders are tried wherever a moment survives, and the relaxation keeps the starting symmetry unless such an order lowers it. All this is at 0 K, for perfectly ordered crystals, without zero-point energy, spin–orbit coupling, a Hubbard U or long-range dispersion forces. Here r²SCAN relaxes each crystal first and searches its magnetic orders. r²SCANh then relaxes it again on a coarser k-mesh, and its energy is corrected to the usual mesh by the change that r²SCAN shows between the two. That leaves an error of about 2 meV per atom in an insulator, and up to 20 in a metal. Where both functionals give a crystal no moments and a gap of over 0.15 eV, and r²SCAN shows that the coarser mesh displaces its structure, that is corrected in the same way."}, "values": {"volume_Å3_per_atom": 28.44, "density_g_per_cm3": 2.57, "formation_energy_eV_per_atom": -0.822, "band_gap_eV": 3.25, "least_direct_gap_eV": 3.29, "magnetic_order": "none"}, "structure": {"cell": {"a": 12.49, "b": 8.181, "c": 23.816, "beta": 100.96}, "sites": [["Rb", "8f", 0.0945, 0.0701, 0.185], ["Rb", "8f", 0.1881, 0.481, 0.5471], ["Ge", "4e", 0, 0.5248, 0.25], ["P", "8f", 0.0924, 0.3021, 0.8716], ["P", "8f", 0.1451, 0.4346, 0.3832], ["S", "8f", 0.0418, 0.3065, 0.4183], ["S", "8f", 0.0641, 0.3425, 0.6822], ["S", "8f", 0.0699, 0.2196, 0.9456], ["S", "8f", 0.1379, 0.369, 0.2939], ["S", "8f", 0.1856, 0.1777, 0.828], ["S", "8f", 0.2005, 0.0705, 0.5789]], "relaxed_in": "r²SCANh", "starting_structure": "a measured one from the Crystallography Open Database", "before_relaxation": {"space_group": "C2/c", "cell": {"a": 12.322, "b": 8.046, "c": 23.574, "beta": 100.62}, "sites": [["Rb", "8f", 0.0935, 0.0725, 0.1861], ["Rb", "8f", 0.1882, 0.4802, 0.5482], ["Ge", "4e", 0, 0.5259, 0.25], ["P", "8f", 0.0905, 0.2996, 0.8719], ["P", "8f", 0.146, 0.4361, 0.3837], ["S", "8f", 0.0431, 0.303, 0.4194], ["S", "8f", 0.0674, 0.343, 0.6817], ["S", "8f", 0.0683, 0.2154, 0.9465], ["S", "8f", 0.1393, 0.3682, 0.2941], ["S", "8f", 0.1826, 0.1726, 0.8266], ["S", "8f", 0.1983, 0.0642, 0.5784]]}}, "measured": ["Measured at an unlisted temperature: a = 12.322 Å, b = 8.046 Å, c = 23.574 Å and β = 100.62° (Morris et al., Journal of the American Chemical Society, 2012; COD 4119039). The relaxed volume is 4.0% larger. In the measured cell, the relaxed fractional coordinates put every atom within 0.07 Å of its measured place."], "notes_on_the_results": {"notes": ["Relaxed Rb₄Ge(P₂S₆)₂: space group C2/c, 42 atoms in the primitive cell, 28.44 Å³ per atom, 2.57 g/cm³", "Neighbours: Rb1 has 9 S at 3.28 to 4.00 Å [1 more S at 4.13 Å]. Rb2 has 10 S at 3.44 to 4.07 Å. Ge has 4 S (2 at 2.22 and 2 at 2.24 Å) [GeS₄ tetrahedron, angles 105 to 121°]. P1 and P2 have 3 S at 1.96 to 2.18 Å and 1 P at 2.25 Å. S1 has 1 P at 1.97 Å and 4 Rb (3 at 3.33 to 3.58 and 1 at 4.07 Å). S2 has 1 P at 2.15 Å, 1 Ge at 2.22 Å (P–S–Ge 96°) and 2 Rb at 3.40 and 3.99 Å. S3 and S6 have 1 P at 1.96 to 1.97 Å and 3 Rb at 3.28 to 3.90 Å. S4 has 1 P at 2.18 Å, 1 Ge at 2.24 Å (P–S–Ge 102°) and 3 Rb (1 at 3.53, 1 at 3.67 and 1 at 3.90 Å). S5 has 1 P at 1.98 Å and 4 Rb (2 at 3.49 to 3.50 and 2 at 3.94 to 4.00 Å). The shortest Rb–P distance is 3.86 Å.", "Formation energy: −0.822 eV per atom, from bcc Rb (space group Im-3m), Ge (space group Fd-3m), black P (space group Cmce; measured enthalpies usually start from red P or else from white P, which lies higher) and orthorhombic S₈ (space group Fddd).", "Magnetism: no moments.", "r²SCAN had relaxed the crystal to 28.48 Å³ per atom.", "Band gap (r²SCANh): 3.25 eV, indirect, from a point near k = (0.45, 0.02, −0.55) to a point near k = (0, 0.08, 0). At their nearest, the two edges' k-points lie 0.25 Å⁻¹ apart. The least direct gap is 3.29 eV, at Γ. On this structure r²SCAN's gap is 2.60 eV, and its least direct gap is 2.63 eV. Here k is in the reciprocal axes of the conventional cell."]}, "run_times": {"this_calculation": ["The learned potential PET-MAD, first guess at the structure, which DFT may not use (42 atoms): 11 s on 4 vCPUs (Intel Xeon).", "r²SCAN single point, 4 runs (42 atoms): from 6 s (9 k-points) to 73 s (36 k-points) on 16 vCPUs, summing to 1.7 min.", "r²SCAN relaxation (42 atoms, 9 k-points, 7 steps): 23 s on 16 vCPUs (AMD EPYC).", "r²SCANh relaxation (42 atoms, 9 k-points, 6 steps): 75 s on 32 vCPUs (AMD EPYC).", "r²SCAN single point with band energies, 3 runs (42 atoms, 9 k-points): from 11 s (bands at 17 k-points) to 28 s (bands at 41 k-points) on 16 vCPUs (AMD EPYC), summing to 52 s.", "r²SCANh single point with band energies (42 atoms, 9 k-points, bands at 2 k-points): 55 s on 32 vCPUs (AMD EPYC).", "Together these used 2.0 vCPU-hours."]}}